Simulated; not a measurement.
{"formula": "K2Pd3US6", "space_group": "Fmmm", "property": "band gap", "method": {"name": "HSE06, without phonons or spin–orbit coupling", "program": "dft", "known_error": "We have no test on such magnets, and in our tests on four magnetic dioxides of actinides HSE06 missed the measured gap by 0.3 eV on average."}, "notes": ["The least direct gap is taken within one spin.", "HSE06's band edges were sought on its k-mesh, at points where the ground state's bands lie at or near their edges, and where its own levels pointed to a narrower gap. So a place that symmetry doesn't fix is usually taken from those bands, and is only rough.", "HSE06 with spin–orbit coupling isn't set up here for magnets.", "Spin–orbit coupling, which is left out, splits a partly filled f shell, and may change this gap markedly.", "Coordinates of k are in the reciprocal axes of the conventional cell.", "The remaining notes are on the crystal's structure and ground state.", "A partly filled 5f shell has several states in r²SCAN, and a calculation can end in one that is up to 0.1 eV per atom above the lowest, with another gap and another ranking of the magnetic orders.", "The ground state's moments on uranium are the spins alone, without the orbital moments that spin–orbit coupling brings. The real moments on uranium, and their order, may be quite different, or they may vanish.", "r²SCAN puts the filled 5f levels of uranium too high and the empty ones too low, so the real gap may be much wider than r²SCAN's.", "r²SCAN can choose the wrong magnetic order, or give one to a crystal that really has none."], "caution": "The crystal's structure or ground state is in some doubt; see the notes after the results.", "values": {"band_gap_eV": 1.56, "gap_type": "indirect", "valence_top_at": "Γ", "conduction_bottom_at": "zone-boundary point k = (0, 1, 1)", "least_direct_gap_eV": 1.76, "least_direct_gap_at": "near k = (0.49, 0, 0)", "band_gap_with_spin_orbit_eV": null}, "structure": {"cell": {"a": 9.78, "b": 14.157, "c": 16.828}, "sites": [["K", "8f", 0.25, 0.25, 0.25], ["K", "8h", 0, 0.206, 0], ["Pd", "8g", 0.3242, 0, 0], ["Pd", "16n", 0.1611, 0, 0.1578], ["U", "8i", 0, 0, 0.3318], ["S", "16m", 0, 0.114, 0.1996], ["S", "32p", 0.1919, 0.1143, 0.3989]], "relaxed_in": "r²SCAN", "starting_structure": "a measured one from the Crystallography Open Database"}, "ground_state": {"method": "r²SCAN", "program": "dft", "energy_above_hull_meV_per_atom": 0, "band_gap_eV": 0.07, "band_gap_with_spin_orbit_eV": 0.0, "magnetic_order": "ferromagnetic", "kind_of_order_is_decided_in_this_method": false}, "notes_on_the_results": {"notes": ["Both edges belong to the majority spin.", "The remaining notes are on the crystal's structure and ground state.", "The magnetic order is undecided, since the lowest states are too close to rank with confidence.", "A run with spin–orbit coupling can settle in several states, so it was started both afresh and from the saved density of a run without the coupling. The start from the density gives the values with the coupling, since it ended 273 meV per uranium atom below the fresh start, which had no gap, or one under 0.05 eV. These starts can't rule out a still lower state. Each run that read the density was on the DFT code, and its time includes a repeat of the run that saved it."]}, "run_times": {"this_property": ["HSE06 single point with band energies, 2 runs (24 atoms, 3×3×3 k-mesh, bands at 7 k-points, spin-polarised): 9.6 to 11 min each on 32 vCPUs (AMD EPYC).", "PBEsol+U single point, 2 runs (24 atoms, 4 k-points, spin-polarised): 21 to 35 s each on 4 vCPUs (AMD EPYC).", "PBEsol+U search for the lowest filling of the orbitals (24 atoms, 4 k-points, spin-polarised, light settings): 2.5 min on 4 vCPUs (AMD EPYC).", "Together these used 11 vCPU-hours."]}}